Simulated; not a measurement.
{"formula": "Y7Cu3Te12", "space_group": "P1", "property": "band gap", "method": {"name": "HSE06, without phonons or spin–orbit coupling, but for the values that name the coupling", "program": "our DFT code", "known_error": "In our tests on 80 compounds of Cu or Ag, HSE06 missed the measured gap by 0.35 eV on average, and was usually too narrow."}, "notes": ["The change that spin–orbit coupling makes to the gap is from HSE06 made self-consistent with it.", "HSE06's band edges weren't searched for again with the coupling, so its gap with that may really be narrower.", "Coordinates of k are in the reciprocal axes of the conventional cell."], "caution": "The crystal's structure or ground state is in some doubt; see the notes after the results.", "structure": {"cell": {"a": 7.477, "b": 7.476, "c": 14.15, "alpha": 84.99, "beta": 79.92, "gamma": 59.98}, "sites": [["Y", "1a", 0, 0, 0], ["Y", "1a", 0.0856, 0.6687, 0.7438], ["Y", "1a", 0.1711, 0.3396, 0.4915], ["Y", "1a", 0.3275, 0.3332, 0.9998], ["Y", "1a", 0.498, 0.6656, 0.4915], ["Y", "1a", 0.6685, 0.6724, 0.9999], ["Y", "1a", 0.8414, 0.9957, 0.491], ["Cu", "1a", 0.5564, 0.3355, 0.3256], ["Cu", "1a", 0.6069, -0.0002, 0.175], ["Cu", "1a", 0.9429, 0.3344, 0.1748], ["Te", "1a", 0.0385, 0.3351, 0.8715], ["Te", "1a", 0.1268, 0.0032, 0.6211], ["Te", "1a", 0.2093, 0.671, 0.3616], ["Te", "1a", 0.2885, -0.0044, 0.1314], ["Te", "1a", 0.3765, 0.6658, 0.8727], ["Te", "1a", 0.4631, 0.3307, 0.6218], ["Te", "1a", 0.545, 0.9966, 0.3644], ["Te", "1a", 0.6162, 0.3409, 0.1301], ["Te", "1a", 0.7082, 0.0043, 0.8715], ["Te", "1a", 0.7909, 0.6677, 0.6212], ["Te", "1a", 0.8829, 0.3336, 0.3643], ["Te", "1a", 0.9607, 0.6682, 0.1326]], "relaxed_in": "r²SCAN+rVV10", "starting_structure": "a calculated one from the Materials Project"}, "values": {"band_gap_eV": 1.0, "gap_type": "indirect", "valence_top_at": "Γ", "conduction_bottom_at": "zone-boundary point k = (0.5, 0, 0)", "least_direct_gap_eV": 1.77, "least_direct_gap_at": "zone-boundary point k = (0.5, 0, 0)", "band_gap_with_spin_orbit_eV": 0.71, "least_direct_gap_with_spin_orbit_eV": 1.72}, "ground_state": {"method": "r²SCAN+rVV10", "program": "our DFT code", "energy_above_hull_meV_per_atom": 15, "band_gap_eV": 0.66, "band_gap_with_spin_orbit_eV": 0.41, "magnetic_order": "none"}, "notes_on_the_results": {"notes": ["The remaining notes are on the crystal's structure and ground state.", "An estimate puts this formula's other structure higher. It rests on a stored DFT result in VASP's r²SCAN+rVV10, shifted by a fit to the scale of our DFT code's r²SCAN+rVV10. Only the shift depends on a structure that a learned potential relaxed.", "The ground state's band edges weren't searched for again with spin–orbit coupling, so its gap with that may be too wide."]}, "run_times": {"this_property": ["Our DFT code, HSE06 single point with band energies, 2 runs (22 atoms): 33 s (12 k-points, bands at 1 k-point) and 38 s (18 k-points, bands at 6 k-points) on 32 vCPUs (AMD EPYC).", "Our DFT code, HSE06 single point (22 atoms, 18 k-points): 38 s on 32 vCPUs (AMD EPYC).", "Our DFT code, HSE06+SOC single point with band energies (22 atoms, 12 k-points, bands at 1 k-point): 3.8 min on 32 vCPUs (AMD EPYC).", "Together these used 3.0 vCPU-hours."]}}